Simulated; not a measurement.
{"formula": "Ru2MnGe", "space_group": "Fm-3m", "property": "cell", "units": {"volume": "Å³ per atom", "a": "Å"}, "notes": ["A calculated cell leaves out zero-point and thermal expansion, unless its method names them.", "The starting structure is a calculated one from the Materials Cloud three-dimensional crystals database, as copied in the data set Massive Atomic Diversity, with 4 atoms in the primitive cell.", "Each ground state has the lowest of a few collinear magnetic orders, which needn't be the real crystal's.", "A method without structure_from relaxed the crystal itself. Its time sums all of its runs on this crystal, with any search of magnetic orders. A method with structure_from starts from that ground state, whose runs its time leaves out, and so does one with relaxed_again_from, which then relaxes the crystal by its own method. Runs on elements and free atoms, which many crystals share, are mostly left out too. Machines differ, so like runs' times can differ severalfold. K-points are counted before symmetry."], "calculated": {"learned potentials": [{"method": "MACE-MPA-0 (a learned potential that was trained on PBE), at its own relaxed structure and not DFT's", "program": "UPET 0.3.1; MACE 0.3.16; ASE 3.30", "calculation": "a look by learned potentials", "values": {"volume": 13.71}, "vCPU_hours": 0.45, "longest_run": "The learned potentials MACE-MPA-0, PET-MAD, PET-OMat and PET-OMATPES, relaxation in each (40 atoms): 77 s on 4 vCPUs (Intel Xeon)", "time_is_shared_with": ["PET-OMATPES", "PET-OMat"]}, {"method": "PET-OMat (a learned potential that was trained on PBE), at its own relaxed structure and not DFT's", "program": "UPET 0.3.1; MACE 0.3.16; ASE 3.30", "calculation": "a look by learned potentials", "values": {"volume": 13.51}, "vCPU_hours": 0.45, "longest_run": "The learned potentials MACE-MPA-0, PET-MAD, PET-OMat and PET-OMATPES, relaxation in each (40 atoms): 77 s on 4 vCPUs (Intel Xeon)", "time_is_shared_with": ["PET-OMATPES", "MACE-MPA-0"]}, {"method": "PET-OMATPES (a learned potential that was trained on r²SCAN), at its own relaxed structure and not DFT's", "program": "UPET 0.3.1; MACE 0.3.16; ASE 3.30", "calculation": "a look by learned potentials", "values": {"volume": 13.3}, "vCPU_hours": 0.45, "longest_run": "The learned potentials MACE-MPA-0, PET-MAD, PET-OMat and PET-OMATPES, relaxation in each (40 atoms): 77 s on 4 vCPUs (Intel Xeon)", "time_is_shared_with": ["PET-OMat", "MACE-MPA-0"]}], "the local density approximation": [{"method": "LDA", "program": "our DFT code", "values": {"volume": 12.71, "a": 5.881}, "magnetic_order": "antiferromagnetic", "vCPU_hours": 0.18, "longest_run": "Our DFT code, LDA single point with band energies (8 atoms, 864 k-points, bands at 213 k-points, spin-polarised): 14 s on 16 vCPUs (Intel Xeon)"}], "GGAs": [{"method": "AM05", "program": "VASP 6.6.1", "values": {"volume": 12.96, "a": 5.918}, "magnetic_order": "antiferromagnetic"}, {"method": "BLYP", "program": "our DFT code", "values": {"volume": 14.17, "a": 6.098}, "magnetic_order": "antiferromagnetic", "vCPU_hours": 0.16, "longest_run": "Our DFT code, BLYP relaxation (4 atoms, 16×16×16 k-mesh, spin-polarised, 4 steps): 16 s on 4 vCPUs (AMD EPYC)"}, {"method": "PBE", "program": "VASP 6.6.1", "values": {"volume": 13.52, "a": 6.002}, "magnetic_order": "antiferromagnetic"}, {"method": "PBE", "program": "our DFT code", "values": {"volume": 13.5, "a": 6.001}, "magnetic_order": "antiferromagnetic", "vCPU_hours": 0.18, "longest_run": "Our DFT code, PBE single point (16 atoms, 216 k-points, spin-polarised, light settings): 13 s on 4 vCPUs (AMD EPYC)"}, {"method": "PBEsol", "program": "our DFT code", "values": {"volume": 13.02, "a": 5.928}, "magnetic_order": "antiferromagnetic", "vCPU_hours": 0.21, "longest_run": "Our DFT code, PBEsol single point with band energies (8 atoms, 864 k-points, bands at 213 k-points, spin-polarised): 17 s on 16 vCPUs (AMD EPYC)"}, {"method": "PBEsol", "program": "VASP 6.6.1", "values": {"volume": 13.03, "a": 5.929}, "magnetic_order": "antiferromagnetic"}, {"method": "revPBE", "program": "our DFT code", "values": {"volume": 13.7, "a": 6.029}, "magnetic_order": "antiferromagnetic", "vCPU_hours": 0.18, "longest_run": "Our DFT code, revPBE single point with band energies (8 atoms, 864 k-points, bands at 213 k-points, spin-polarised): 19 s on 16 vCPUs (AMD EPYC)"}, {"method": "RPBE", "program": "our DFT code", "values": {"volume": 13.77, "a": 6.04}, "magnetic_order": "antiferromagnetic", "vCPU_hours": 0.17, "longest_run": "Our DFT code, RPBE single point with band energies (8 atoms, 864 k-points, bands at 213 k-points, spin-polarised): 18 s on 16 vCPUs (AMD EPYC)"}], "GGAs with dispersion forces": [{"method": "BEEF-vdW", "program": "VASP 6.6.1", "values": {"volume": 13.65, "a": 6.023}, "magnetic_order": "antiferromagnetic"}, {"method": "optB86b-vdW", "program": "VASP 6.6.1", "values": {"volume": 13.26, "a": 5.964}, "magnetic_order": "antiferromagnetic"}, {"method": "optB88-vdW", "program": "VASP 6.6.1", "values": {"volume": 13.5, "a": 6.001}, "magnetic_order": "antiferromagnetic"}, {"method": "PBE+D3", "program": "our DFT code", "values": {"volume": 13.14, "a": 5.946}, "magnetic_order": "antiferromagnetic", "vCPU_hours": 0.22, "longest_run": "Our DFT code, PBE+D3 single point with band energies (8 atoms, 864 k-points, bands at 213 k-points, spin-polarised): 23 s on 16 vCPUs (Intel Xeon)"}, {"method": "rev-vdW-DF2", "program": "VASP 6.6.1", "values": {"volume": 13.29, "a": 5.969}, "magnetic_order": "antiferromagnetic"}, {"method": "revPBE+D3", "program": "our DFT code", "values": {"volume": 13.0, "a": 5.924}, "magnetic_order": "antiferromagnetic", "vCPU_hours": 0.21, "longest_run": "Our DFT code, revPBE+D3 single point with band energies (8 atoms, 864 k-points, bands at 213 k-points, spin-polarised): 17 s on 16 vCPUs (AMD EPYC)"}, {"method": "rVV10", "program": "VASP 6.6.1", "values": {"volume": 13.79, "a": 6.042}, "magnetic_order": "antiferromagnetic"}, {"method": "vdW-DF-cx", "program": "VASP 6.6.1", "values": {"volume": 13.1, "a": 5.94}, "magnetic_order": "antiferromagnetic"}, {"method": "vdW-DF2", "program": "VASP 6.6.1", "values": {"volume": 14.57, "a": 6.154}, "magnetic_order": "antiferromagnetic"}, {"method": "vdW-DF3-opt2", "program": "VASP 6.6.1", "values": {"volume": 13.25, "a": 5.963}, "magnetic_order": "antiferromagnetic"}], "meta-GGAs": [{"method": "LAK", "program": "VASP 6.6.1", "values": {"volume": 13.92, "a": 6.061}, "magnetic_order": "antiferromagnetic"}, {"method": "MS2", "program": "VASP 6.6.1", "notes": ["In our tests on magnetic metals, MS2's runs in VASP on one structure settled in states up to 0.17 eV per atom apart."], "values": {"volume": 13.07, "a": 5.936}, "magnetic_order": "antiferromagnetic"}, {"method": "OFR2", "program": "VASP 6.6.1", "values": {"volume": 13.08, "a": 5.937}, "magnetic_order": "antiferromagnetic"}, {"method": "revTPSS", "program": "VASP 6.6.1", "values": {"volume": 13.06, "a": 5.934}, "magnetic_order": "antiferromagnetic"}, {"method": "r²SCAN", "program": "our DFT code", "values": {"volume": 13.31, "a": 5.971}, "magnetic_order": "antiferromagnetic", "vCPU_hours": 0.31, "longest_run": "Our DFT code, r²SCAN single point with band energies (8 atoms, 864 k-points, bands at 213 k-points, spin-polarised): 33 s on 16 vCPUs (Intel Xeon)"}, {"method": "r²SCAN", "program": "VASP 6.6.1", "values": {"volume": 13.31, "a": 5.972}, "magnetic_order": "antiferromagnetic"}, {"method": "r²SCAN", "program": "ABINIT 10.8.3", "values": {"volume": 13.39, "a": 5.983}, "magnetic_order": "antiferromagnetic"}, {"method": "r²SCAN+D3", "program": "our DFT code", "values": {"volume": 13.14, "a": 5.947}, "magnetic_order": "antiferromagnetic", "vCPU_hours": 0.38, "longest_run": "Our DFT code, r²SCAN+D3 single point with band energies (8 atoms, 864 k-points, bands at 213 k-points, spin-polarised): 40 s on 16 vCPUs (Intel Xeon)"}, {"method": "r²SCAN+D4", "program": "our DFT code", "values": {"volume": 13.22, "a": 5.958}, "magnetic_order": "antiferromagnetic", "vCPU_hours": 0.26, "longest_run": "Our DFT code, r²SCAN+D4 single point (16 atoms, 216 k-points, spin-polarised, light settings): 19 s on 4 vCPUs (AMD EPYC)"}, {"method": "r²SCAN+rVV10", "program": "our DFT code", "values": {"volume": 13.19, "a": 5.954}, "magnetic_order": "antiferromagnetic", "vCPU_hours": 0.3, "longest_run": "Our DFT code, r²SCAN+rVV10 single point with band energies (8 atoms, 864 k-points, bands at 213 k-points, spin-polarised): 14 s on 16 vCPUs (AMD EPYC)"}, {"method": "SCAN", "program": "VASP 6.6.1", "values": {"volume": 13.11, "a": 5.942}, "magnetic_order": "antiferromagnetic"}], "hybrid functionals": [{"method": "B3LYP", "program": "our DFT code", "values": {"volume": 13.88, "a": 6.055}, "magnetic_order": "antiferromagnetic", "vCPU_hours": 7.2, "longest_run": "Our DFT code, B3LYP relaxation (8 atoms, 256 k-points, spin-polarised, 5 steps): 12 min on 16 vCPUs (Intel Xeon)"}, {"method": "HSE06", "program": "our DFT code", "values": {"volume": 13.34, "a": 5.977}, "magnetic_order": "antiferromagnetic", "vCPU_hours": 4.1, "longest_run": "Our DFT code, HSE06 relaxation (8 atoms, 256 k-points, spin-polarised, 4 steps): 4.8 min on 16 vCPUs (AMD EPYC)"}, {"method": "HSE06+D3", "program": "our DFT code", "values": {"volume": 12.89, "a": 5.908}, "magnetic_order": "antiferromagnetic", "vCPU_hours": 5.7, "longest_run": "Our DFT code, HSE06+D3 relaxation (8 atoms, 256 k-points, spin-polarised, 5 steps): 9.6 min on 16 vCPUs (Intel Xeon)"}, {"method": "HSEsol", "program": "our DFT code", "values": {"volume": 13.02, "a": 5.927}, "magnetic_order": "antiferromagnetic", "vCPU_hours": 6.6, "longest_run": "Our DFT code, HSEsol relaxation (8 atoms, 256 k-points, spin-polarised, 5 steps): 12 min on 16 vCPUs (AMD EPYC)"}, {"method": "PBE0", "program": "our DFT code", "values": {"volume": 13.34, "a": 5.976}, "magnetic_order": "antiferromagnetic", "vCPU_hours": 9.5, "longest_run": "Our DFT code, PBE0 relaxation (8 atoms, 256 k-points, spin-polarised, 4 steps): 15 min on 16 vCPUs (Intel Xeon)"}, {"method": "r²SCAN0", "program": "our DFT code", "values": {"volume": 13.26, "a": 5.965}, "magnetic_order": "antiferromagnetic", "vCPU_hours": 8.7, "longest_run": "Our DFT code, r²SCAN0 relaxation (8 atoms, 256 k-points, spin-polarised, 5 steps): 11 min on 16 vCPUs (AMD EPYC)"}, {"method": "r²SCANh", "program": "our DFT code", "values": {"volume": 13.28, "a": 5.967}, "magnetic_order": "antiferromagnetic", "vCPU_hours": 4.2, "longest_run": "Our DFT code, r²SCANh relaxation (8 atoms, 256 k-points, spin-polarised, 4 steps): 4.8 min on 16 vCPUs (AMD EPYC)"}]}, "without_a_value": [{"methods": ["PBE+U in our DFT code"], "why": "Our set-up doesn't run it: PBE+U's Hubbard U and elements' energies were fitted to oxides, and don't hold in an alloy."}, {"methods": ["r²SCAN-L in VASP"], "why": "Our set-up doesn't run it."}]}